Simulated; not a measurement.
{"material": "WSSe on MoTe₂", "family": "stacked monolayers of transition-metal dichalcogenides", "design": {"first": "MoTe2", "second": "WSSe"}, "what": "The band offsets of one monolayer on another. The barrier for an electron is the second sheet's conduction edge less the first's, and for a hole the first's valence edge less the second's. Where a sheet's two faces are of different elements, the one named last faces the other sheet. A polar sheet's free structure may be given either way up. No sheet's stability was tested. Structures are Cartesian, in Å.", "method": "Each free sheet is relaxed in r²SCAN+rVV10 within its structure type, after a rough relaxation in PBEsol. Its band edges against the vacuum are HSE06's, with r²SCAN's shift by spin–orbit coupling. A slightly strained common cell, relaxed in r²SCAN+rVV10, adds the dipole that joining makes. It stands for a twisted or incommensurate stack, on which the spacing and binding depend. The sheets' mixing of states and screening of each other are left out, as are excitons, and an alloy is one ordered cell. All is in VASP, without spin polarisation.", "check_against_measurements": {"summary": "Five measured barriers for electrons, all between dichalcogenides of Mo, W or Pt, were missed by 0.07 eV on average, and the difference between two that share a sheet by 0.13 eV, against 0.29 for predicting no change. Three are differences of excitons' energies that neglect their binding, so are probably too small (Baranowski 2017, Catanzaro 2023, Zhao 2024), one is converted from a valence offset (Li 2021, with Goryca 2019's gaps), and the only one from tunnelling spectra was missed by 0.26 eV (Zhang 2025). No polar sheet, no sheet of Zr, Hf or Pd, and no gap or binding energy was checked.", "properties": {"barrier for electrons": {"bar": "missed, with only five measured junctions and four independent changes, where it asks for six of each (their error in a change was 0.13 eV, against 0.29 for predicting none)", "least_change_taken_as_resolved": "0.3 eV"}}, "failed": {"barrier for holes": "an error in a change of 1.12 eV, against a bar of 0.35 and 1.07 for predicting no change, mostly through three doubtful measurements among nine"}}, "caution": "Some of these results are doubtful; see the notes after them.", "first": {"name": "MoTe2", "formula": "MoTe2", "structure_type": "trigonal prisms, like MoS₂", "edges_against_the_facing_vacuum_eV": {"r2SCAN": {"valence": -5.036, "conduction": -3.867}, "HSE06": {"valence": -5.216, "conduction": -3.713}, "HSE06_with_spin_orbit_shift": {"valence": -5.084, "conduction": -3.716}}, "edges_in_this_cell's_zone": ["K", "K"], "gap_eV": 1.367, "least_direct_gap_eV": 1.367, "vacuum_rise_from_far_to_facing_side_eV": 0.0, "before_relaxing": {"symbols": ["Te", "Mo", "Te"], "cell": [[3.5894, 0.0, 0.0], [-1.7947, 3.108512, 0.0], [0.0, 0.0, 17.58497]], "positions": [[0.0, 2.072341, 7.0], [0.0, 0.0, 8.792485], [0.0, 2.072341, 10.58497]]}, "relaxed": {"symbols": ["Te", "Mo", "Te"], "cell": [[3.542262, 0.0, 0.0], [-1.771131, 3.067689, 0.0], [0.0, 0.0, 17.591053]], "positions": [[-0.0, 2.045126, 7.0], [-0.0, 0.0, 8.795526], [-0.0, 2.045126, 10.591053]]}}, "second": {"name": "WSSe", "formula": "WSeS", "structure_type": "trigonal prisms, like MoS₂", "edges_against_the_facing_vacuum_eV": {"r2SCAN": {"valence": -5.272, "conduction": -3.432}, "HSE06": {"valence": -5.459, "conduction": -3.272}, "HSE06_with_spin_orbit_shift": {"valence": -5.229, "conduction": -3.325}}, "edges_in_this_cell's_zone": ["K", "K"], "gap_eV": 1.904, "least_direct_gap_eV": 1.904, "vacuum_rise_from_far_to_facing_side_eV": -0.709, "before_relaxing": {"symbols": ["S", "W", "Se"], "cell": [[3.1702, 0.0, 0.0], [-1.5851, 2.745474, 0.0], [0.0, 0.0, 17.387262]], "positions": [[0.0, 1.830316, 7.0], [0.0, 0.0, 8.583144], [0.0, 1.830316, 10.387262]]}, "relaxed": {"symbols": ["S", "W", "Se"], "cell": [[3.237731, 0.0, 0.0], [-1.618866, 2.803957, 0.0], [0.0, 0.0, 17.230382]], "positions": [[-0.0, 1.869305, 7.0], [-0.0, 0.0, 8.529773], [-0.0, 1.869305, 10.230382]]}}, "alignment": "type I, with both carriers lowest in MoTe₂", "barriers_from_first_into_second_eV": {"electron": 0.376, "hole": 0.16}, "stack": {"principal_strains": [[0.0184, 0.0184], [-0.0174, -0.0174]], "spacing_A": 3.747, "rigid_binding_meV_per_A2": 17.4, "rise_of_second_sheet_by_the_dipole_eV": -0.015, "before_relaxing": {"symbols": ["Te", "Mo", "Te", "Te", "Mo", "Te", "Te", "Mo", "Te", "Te", "Mo", "Te", "Te", "Mo", "Te", "Te", "Mo", "Te", "Te", "Mo", "Te", "S", "W", "Se", "S", "W", "Se", "S", "W", "Se", "S", "W", "Se", "S", "W", "Se", "S", "W", "Se", "S", "W", "Se", "S", "W", "Se", "S", "W", "Se"], "cell": [[9.544094, 0.0, 0.0], [-4.772046, 8.265427, 0.0], [0.0, 0.0, 24.250435]], "positions": [[4.090326, 0.787184, 7.0], [6.135489, 1.180775, 8.795526], [4.090326, 0.787184, 10.591053], [3.408605, 4.32951, 7.0], [5.453769, 4.723101, 8.795526], [3.408605, 4.32951, 10.591053], [0.681721, 1.967959, 7.0], [2.726884, 2.361551, 8.795526], [0.681721, 1.967959, 10.591053], [2.726885, 7.871836, 7.0], [0.0, 0.0, 8.795526], [2.726885, 7.871836, 10.591053], [1e-06, 5.510285, 7.0], [2.045164, 5.903877, 8.795526], [1e-06, 5.510285, 10.591053], [6.81721, 3.148734, 7.0], [-0.681721, 3.542326, 8.795526], [6.81721, 3.148734, 10.591053], [-3.408604, 6.69106, 7.0], [-1.363441, 7.084652, 8.795526], [-3.408604, 6.69106, 10.591053], [-1.280682, 4.761904, 17.250435], [-2.871364, 5.680285, 15.720662], [-1.280682, 4.761904, 14.020053], [1.900683, 4.761904, 17.250435], [0.310001, 5.680285, 15.720662], [1.900683, 4.761904, 14.020053], [5.082048, 4.761904, 17.250435], [3.491365, 5.680285, 15.720662], [5.082048, 4.761904, 14.020053], [0.31, 2.006761, 17.250435], [-1.280682, 2.925142, 15.720662], [0.31, 2.006761, 14.020053], [3.491365, 2.006761, 17.250435], [1.900683, 2.925142, 15.720662], [3.491365, 2.006761, 14.020053], [6.67273, 2.006761, 17.250435], [5.082047, 2.925142, 15.720662], [6.67273, 2.006761, 14.020053], [-2.871364, 7.517046, 17.250435], [0.31, 0.17, 15.720662], [-2.871364, 7.517046, 14.020053], [0.310001, 7.517046, 17.250435], [3.491365, 0.17, 15.720662], [0.310001, 7.517046, 14.020053], [3.491366, 7.517046, 17.250435], [6.672729, 0.17, 15.720662], [3.491366, 7.517046, 14.020053]]}, "relaxed": {"symbols": ["Te", "Mo", "Te", "Te", "Mo", "Te", "Te", "Mo", "Te", "Te", "Mo", "Te", "Te", "Mo", "Te", "Te", "Mo", "Te", "Te", "Mo", "Te", "S", "W", "Se", "S", "W", "Se", "S", "W", "Se", "S", "W", "Se", "S", "W", "Se", "S", "W", "Se", "S", "W", "Se", "S", "W", "Se", "S", "W", "Se"], "cell": [[9.544094, 0.0, 0.0], [-4.772046, 8.265427, 0.0], [0.0, 0.0, 24.569292]], "positions": [[4.090419, 0.786957, 7.000263], [6.134472, 1.181976, 8.773826], [4.09041, 0.785413, 10.550079], [3.40851, 4.329347, 7.0], [5.453091, 4.722422, 8.772439], [3.410205, 4.329021, 10.550424], [0.68164, 1.967975, 7.000148], [2.729053, 2.361467, 8.773203], [0.685832, 1.967779, 10.541638], [2.726708, 7.871688, 7.000338], [-0.000601, -0.001094, 8.773961], [2.72187, 7.874427, 10.546177], [5.6e-05, 5.510372, 7.000603], [2.044896, 5.903366, 8.77454], [0.002223, 5.511162, 10.551549], [6.817406, 3.148612, 7.000011], [-0.681475, 3.543859, 8.774276], [6.816993, 3.152615, 10.548451], [-3.408354, 6.691207, 7.000284], [-1.36311, 7.083845, 8.775215], [-3.411248, 6.685581, 10.547334], [-1.28103, 4.761854, 17.567931], [-2.870646, 5.680503, 16.016729], [-1.28199, 4.761174, 14.291846], [1.900491, 4.763392, 17.567432], [0.308532, 5.680543, 16.016466], [1.897687, 4.762691, 14.291966], [5.082453, 4.760703, 17.566974], [3.491768, 5.678742, 16.017287], [5.083341, 4.763047, 14.290203], [0.310567, 2.00687, 17.569292], [-1.282535, 2.925202, 16.019804], [0.307297, 2.006836, 14.303526], [3.492029, 2.007333, 17.567768], [1.90048, 2.926848, 16.019099], [3.488679, 2.009192, 14.292706], [6.670699, 2.007517, 17.568566], [5.081367, 2.925366, 16.015439], [6.672658, 2.001656, 14.294328], [-2.870097, 7.517327, 17.568269], [0.310823, 0.169666, 16.021448], [-2.868535, 7.521766, 14.297004], [0.310135, 7.516244, 17.567103], [3.493778, 0.171276, 16.01725], [0.311221, 7.515928, 14.29022], [3.490793, 7.516749, 17.568139], [6.672334, 0.168743, 16.018607], [3.495575, 7.5148, 14.298782]]}}, "notes_on_the_results": {"warnings": ["One barrier is too near zero for this method to settle the type of alignment."]}, "run_times": ["r²SCAN+rVV10 relaxation of a free sheet in VASP, on 9×9 k-points (3 atoms): 271 s on 16 vCPUs (Intel Xeon).", "r²SCAN and HSE06 bands of a free sheet in VASP, on 18×18 k-points, 2 runs (3 atoms): 262 to 591 s each on 16 vCPUs (AMD EPYC, Intel Xeon).", "r²SCAN bands of a free sheet with spin–orbit coupling in VASP, on 36×36 k-points, 2 runs (3 atoms): 440 to 524 s each on 16 vCPUs (AMD EPYC, Intel Xeon).", "r²SCAN+rVV10 relaxation of a free sheet in VASP, on 10×10 k-points (3 atoms): 328 s on 16 vCPUs (Intel Xeon).", "r²SCAN+rVV10 search for the stack's spacing in VASP, on 3×3 k-points (48 atoms): 3,272 s on 16 vCPUs (Intel Xeon).", "r²SCAN+rVV10 relaxation of the stack in VASP, on 3×3 k-points (48 atoms): 2,010 s on 16 vCPUs (AMD EPYC).", "r²SCAN+rVV10 energy and dipole of the stack in VASP, on 3×3 k-points (48 atoms): 983 s on 16 vCPUs (AMD EPYC).", "r²SCAN+rVV10 energy and dipole of the stack's lower sheet in VASP, on 3×3 k-points (21 atoms): 583 s on 16 vCPUs (AMD EPYC).", "r²SCAN+rVV10 energy and dipole of the stack's upper sheet in VASP, on 3×3 k-points (27 atoms): 522 s on 16 vCPUs (AMD EPYC)."]}